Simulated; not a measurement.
{"formula": "Mg7Ag", "space_group": "Fm-3m", "property": "electric field gradients and quadrupole couplings", "method": {"name": "r²SCAN", "program": "dft", "known_error": "In our tests on 74 crystals, 83 quadrupole couplings of various elements lay typically 10% from the measured ones, and within 25% four times in five, though small ones can be far off."}, "notes": ["The gradients are for atoms at rest. Vzz is the tensor's principal value of largest size. A coupling is the size of eQVzz/h, for the isotope's tabulated quadrupole moment Q (Stone, IAEA, INDC(NDS)-0833, 2021). A site's number counts its element's sites in the structure's order."], "caution": "Some of these results are doubtful; see the notes after them.", "values": {"sites": {"Mg1": {"Vzz_1e21_V_per_m2": 0.0}, "Mg2": {"Vzz_1e21_V_per_m2": 0.12, "asymmetry": 0.27, "Vzz_axis": "along ⟨110⟩ (towards a neighbouring Ag)", "isotope": "25Mg", "quadrupole_coupling_size_MHz": 0.568, "highest_NQR_line_MHz": 0.168}, "Ag": {"Vzz_1e21_V_per_m2": 0.0}}}, "structure": {"cell": {"a": 8.802}, "sites": [["Mg", "4a", 0, 0, 0], ["Mg", "24d", 0, 0.25, 0.25], ["Ag", "4b", 0.5, 0.5, 0.5]], "relaxed_in": "r²SCAN", "starting_structure": "a calculated one from the Alexandria database"}, "ground_state": {"method": "r²SCAN", "program": "dft", "energy_above_hull_meV_per_atom": 62, "magnetic_order": "none"}, "notes_on_the_results": {"notes": ["At Mg2, a coarser mesh of k-points changes the gradient by 6%.", "The remaining notes are on the crystal's structure and ground state.", "Another structure of this formula, one from Alexandria in space group I4/mmm, lies 14 meV per atom below the crystal."]}, "run_times": {"this_property": ["r²SCAN single point with electric field gradients, 2 runs (8 atoms): 6 s (10×10×10 k-mesh) and 8 s (13×13×13 k-mesh) on 4 vCPUs (AMD EPYC)."]}}